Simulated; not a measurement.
{"formula": "Ca3Ga2Si3O12", "space_group": "Ia-3d", "property": "Raman spectrum", "method": {"name": "harmonic modes at Γ, from force constants, Born charges and Raman tensors by perturbation theory in r²SCAN, with Placzek's formula for a powder's areas at 532 nm and 300 K, off resonance", "program": "The DFT code, with our own scripts for the modes, their symmetries and their areas", "known_error": "In our tests on 40 insulators, half of 110 measured Raman lines were met within 1.4%, and nine in ten within 7%; the line of largest area was the one that is measured strongest in 8 of 10 crystals (whose spectra we took from memory), and no efficiency was set against a measured one."}, "notes": ["Strongest means of largest area. Widths aren't calculated, and a narrow line may stand taller.", "Only a few kinds of bond are examined in naming a mode's motion, so it may also stretch others.", "The remaining notes are on the crystal's structure and ground state.", "The gap in r²SCAN is typically 20 to 30% too narrow, by our tests."], "structure": {"cell": {"a": 11.982}, "sites": [["Ca", "24c", 0.125, 0, 0.25], ["Ga", "16a", 0, 0, 0], ["Si", "24d", 0.375, 0, 0.25], ["O", "96h", 0.0388, 0.0477, 0.6542]], "relaxed_in": "r²SCAN", "starting_structure": "a calculated one from the Materials Project"}, "values": {"lines_allowed_by_symmetry": 25, "strongest_line_cm-1": 370, "strongest_line_percent_of_area": 38, "strongest_line_efficiency_1e-9_per_cm_per_sr": 30, "total_efficiency_1e-9_per_cm_per_sr": 77, "lines": [{"frequency_cm-1": 171, "symmetry": "T2g", "area_percent_of_strongest": "<1", "kinetic_energy_and_motion": "Ca 83%"}, {"frequency_cm-1": 175, "symmetry": "Eg", "area_percent_of_strongest": 2, "kinetic_energy_and_motion": "Ca 41%, O 38%, Si 21%; shifts SiO₄ groups"}, {"frequency_cm-1": 231, "symmetry": "T2g", "area_percent_of_strongest": "<1", "kinetic_energy_and_motion": "O 60%, Si 23%, Ca 17%; shifts SiO₄ groups"}, {"frequency_cm-1": 239, "symmetry": "T2g", "area_percent_of_strongest": 9, "kinetic_energy_and_motion": "Ca 48%, O 45%"}, {"frequency_cm-1": 267, "symmetry": "T2g", "area_percent_of_strongest": 8, "kinetic_energy_and_motion": "O 40%, Ca 37%, Si 23%"}, {"frequency_cm-1": 304, "symmetry": "Eg", "area_percent_of_strongest": 2, "kinetic_energy_and_motion": "O 97%; turns SiO₄ groups"}, {"frequency_cm-1": 313, "symmetry": "T2g", "area_percent_of_strongest": 3, "kinetic_energy_and_motion": "O 85%"}, {"frequency_cm-1": 333, "symmetry": "T2g", "area_percent_of_strongest": "<1", "kinetic_energy_and_motion": "O 58%, Si 41%; shifts SiO₄ groups"}, {"frequency_cm-1": 359, "symmetry": "Eg", "area_percent_of_strongest": 18, "kinetic_energy_and_motion": "O 79%, Ca 18%; bends SiO₄ groups"}, {"frequency_cm-1": 369, "symmetry": "T2g", "area_percent_of_strongest": "<1", "kinetic_energy_and_motion": "O 91%; turns SiO₄ groups"}, {"frequency_cm-1": 370, "symmetry": "A1g", "area_percent_of_strongest": 100, "kinetic_energy_and_motion": "O 100%; turns SiO₄ groups"}, {"frequency_cm-1": 388, "symmetry": "Eg", "area_percent_of_strongest": 10, "kinetic_energy_and_motion": "O 60%, Ca 36%"}, {"frequency_cm-1": 458, "symmetry": "T2g", "area_percent_of_strongest": "<1", "kinetic_energy_and_motion": "O 92%; bends SiO₄ groups"}, {"frequency_cm-1": 499, "symmetry": "T2g", "area_percent_of_strongest": "<1", "kinetic_energy_and_motion": "O 78%, Si 21%; bends SiO₄ groups"}, {"frequency_cm-1": 502, "symmetry": "Eg", "area_percent_of_strongest": "<1", "kinetic_energy_and_motion": "O 99%; bends SiO₄ groups"}, {"frequency_cm-1": 528, "symmetry": "A1g", "area_percent_of_strongest": 41, "kinetic_energy_and_motion": "O 100%; bends SiO₄ groups"}, {"frequency_cm-1": 558, "symmetry": "T2g", "area_percent_of_strongest": "<1", "kinetic_energy_and_motion": "O 91%; bends SiO₄ groups"}, {"frequency_cm-1": 576, "symmetry": "Eg", "area_percent_of_strongest": "<1", "kinetic_energy_and_motion": "O 76%, Si 22%; bends SiO₄ groups"}, {"frequency_cm-1": 609, "symmetry": "T2g", "area_percent_of_strongest": "<1", "kinetic_energy_and_motion": "O 81%, Si 18%; bends SiO₄ groups"}, {"frequency_cm-1": 817, "symmetry": "T2g", "area_percent_of_strongest": 16, "kinetic_energy_and_motion": "O 54%, Si 46%; stretches Si–O antisymmetrically"}, {"frequency_cm-1": 822, "symmetry": "Eg", "area_percent_of_strongest": "<1", "kinetic_energy_and_motion": "O 100%; stretches Si–O symmetrically"}, {"frequency_cm-1": 842, "symmetry": "T2g", "area_percent_of_strongest": 2, "kinetic_energy_and_motion": "O 54%, Si 46%; stretches Si–O antisymmetrically"}, {"frequency_cm-1": 868, "symmetry": "A1g", "area_percent_of_strongest": 41, "kinetic_energy_and_motion": "O 100%; stretches Si–O symmetrically"}, {"frequency_cm-1": 873, "symmetry": "Eg", "area_percent_of_strongest": 5, "kinetic_energy_and_motion": "O 51%, Si 49%; stretches Si–O antisymmetrically"}, {"frequency_cm-1": 998, "symmetry": "T2g", "area_percent_of_strongest": 1, "kinetic_energy_and_motion": "O 59%, Si 40%; stretches Si–O antisymmetrically"}], "optical_modes_by_where_symmetry_allows_them": {"Raman": "3A1g + 8Eg + 14T2g", "infrared": "17T1u", "neither Raman nor infrared": "5A1u + 5A2g + 5A2u + 10Eu + 14T1g + 16T2u"}, "mean_electronic_permittivity": 3.22}, "ground_state": {"method": "r²SCAN", "program": "dft", "energy_above_hull_meV_per_atom": 0, "magnetic_order": "none"}, "notes_on_the_results": {"notes": ["In the vibration at 370 cm⁻¹, with the largest move of an atom taken as 0.1 Å, the first-order changes of length include +0.04 Å for Ga–O (1.99 Å long) and −0.08 to +0.05 Å for Ca–O (2.34 to 2.49 Å long, and changing most at 2.49).", "A separate calculation of its harmonic spectrum, by frozen waves, found no imaginary mode at its own wavevectors."]}, "run_times": {"this_property": ["r²SCAN DFPT Γ-point phonons, permittivity and Born charges with their ground state (80 atoms, 3×3×3 k-mesh, further k-points of its own for the field's response): 6.6 min on 16 vCPUs (Intel Xeon).", "r²SCAN DFPT Raman tensors and χ⁽²⁾ with their ground state (80 atoms, 2×2×2 k-mesh, further k-points of its own for the field's response): 3.2 min on 16 vCPUs (Intel Xeon).", "Together these used 2.6 vCPU-hours."]}}